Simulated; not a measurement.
{"formula": "CaPt5Si2", "space_group": "Immm", "property": "orbital make-up of the electronic states", "method": {"name": "r²SCAN, with Löwdin's projections of the states", "program": "our DFT code", "known_error": "In our tests on 61 crystals, our DFT code and VASP agreed within 0.05 eV on a centre and 1 point on a share nine times in ten, but another choice of orbitals often changes a share by 10 to 60% of itself, and typically moves a centre by 0.1 eV, or by 0.3 for an early metal's d and 0.7 for a metal's p."}, "notes": ["Our DFT code projects the states on free atoms' orbitals, made orthogonal by Löwdin's method, and our own script averages over energy, so counts and shares are approximate.", "A shell's centre is the mean energy of the middle 80% of its filled states, over all its element's atoms, and its marks are the means around their 10% and 90% points. Its count includes its share of the bonds, so a formally empty shell has one too.", "Energies are from the Fermi level, and states are counted down to −12 eV, or −17 for Si 3p. A shell may have gaps between its marks, so its centre is a mean and needn't be a level. Weight in a distant band can pull a mark far out, and the centre too.", "Densities of states are of both spins, and are converged to about 5%, except beside narrow peaks and in dips. Those at the Fermi level are averaged over about 0.1 eV, so beside a steep edge they take in its tail.", "The rest of the states lies in shells that aren't named, such as most elements' outer s, or in no orbital, as between the atoms. Most metals' empty p shells aren't projected on, so their neighbours' counts and shares take in part of that weight.", "The empty d shell of Ca is projected on for the shares, and not for the counts.", "The d shell of Ca is wide enough to take in part of the neighbours' states, so its weight at the Fermi level can be too high.", "These states are calculated without spin–orbit coupling, which would split Pt 5d."], "values": {"filled_shells": {"Pt 5d": {"electrons_per_atom": 9.0, "centre_eV": -3.96, "lower_mark_eV": -6.5, "upper_mark_eV": -1.8}, "Si 3p": {"electrons_per_atom": 2.9, "centre_eV": -5.11, "lower_mark_eV": -7.6, "upper_mark_eV": -1.1}}, "states_at_the_fermi_level_per_eV_per_atom": 0.31, "mean_states_per_eV_per_atom_in_ranges_from_the_fermi_level": {"−1.5 to 0 eV": 0.38, "−0.3 to 0 eV": 0.33, "0 to 0.3 eV": 0.3, "0 to 1.5 eV": 0.38}, "shares_at_the_fermi_level_percent": {"Pt 5d": 44, "Si 3p": 25, "Ca 3d": 13, "the rest": 18}, "states_at_the_fermi_level_per_eV_per_atom_of_its_element": {"Ca 3d": 0.32, "Pt 5d": 0.22, "Si 3p": 0.31}}, "structure": {"cell": {"a": 3.879, "b": 6.987, "c": 9.778}, "sites": [["Ca", "2a", 0, 0, 0], ["Pt", "2d", 0.5, 0, 0.5], ["Pt", "8l", 0, 0.2004, 0.3501], ["Si", "4j", 0.5, 0, 0.2554]], "relaxed_in": "r²SCAN", "starting_structure": "a calculated one from the Alexandria database"}, "ground_state": {"method": "r²SCAN", "program": "our DFT code", "energy_above_hull_meV_per_atom": 48, "magnetic_order": "none"}, "notes_on_the_results": {"notes": ["Within 1.5 eV of the Fermi level the density of states, per eV and atom and averaged over about 0.1 eV, is highest (0.55) at the lower end of that range. Within 1.5 eV of the Fermi level it is lowest (0.29) at +0.15 eV."]}, "run_times": {"this_property": ["Our DFT code, r²SCAN single point with density of states, 2 runs (8 atoms, 11×11×11 k-mesh, 19×19×19 k-mesh for the density of states): 39 to 42 s each on 16 vCPUs (AMD EPYC).", "Of these, the runs added for the analysis of the shells (methods run: r²SCAN) used 10 vCPU-minutes.", "Of these, the runs added for the analysis of the Fermi level (methods run: r²SCAN) used 11 vCPU-minutes.", "A calculation may also rest on runs that weren't added for it."]}}